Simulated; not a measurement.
{"formula": "V2Ru3Rh3", "space_group": "Pmmm", "property": "orbital make-up of the electronic states", "method": {"name": "r²SCAN, with Löwdin's projections of the states", "program": "our DFT code", "known_error": "In our tests on 61 crystals, our DFT code and VASP agreed within 0.05 eV on a centre and 1 point on a share nine times in ten, but another choice of orbitals often changes a share by 10 to 60% of itself, and typically moves a centre by 0.1 eV, or by 0.3 for an early metal's d and 0.7 for a metal's p."}, "notes": ["Our DFT code projects the states on free atoms' orbitals, made orthogonal by Löwdin's method, and our own script averages over energy, so counts and shares are approximate.", "A shell's centre is the mean energy of the middle 80% of its filled states, over all its element's atoms, and its marks are the means around their 10% and 90% points. Its count includes its share of the bonds, so a formally empty shell has one too.", "Energies are from the Fermi level, and states are counted down to −12 eV, or −17 for V 3d. A shell may have gaps between its marks, so its centre is a mean and needn't be a level. Weight in a distant band can pull a mark far out, and the centre too.", "Densities of states are of both spins, and are converged to about 5%, except beside narrow peaks and in dips. Those at the Fermi level are averaged over about 0.1 eV, so beside a steep edge they take in its tail.", "The rest of the states lies in shells that aren't named, such as most elements' outer s, or in no orbital, as between the atoms. Most metals' empty p shells aren't projected on, so their neighbours' counts and shares take in part of that weight."], "caution": "The crystal's structure or ground state is in some doubt; see the notes after the results.", "values": {"filled_shells": {"V 3d": {"electrons_per_atom": 3.8, "centre_eV": -2.18, "lower_mark_eV": -4.9, "upper_mark_eV": -0.4}, "Ru 4d": {"electrons_per_atom": 7.2, "centre_eV": -2.84, "lower_mark_eV": -5.2, "upper_mark_eV": -0.6}, "Rh 4d": {"electrons_per_atom": 8.2, "centre_eV": -3.2, "lower_mark_eV": -5.2, "upper_mark_eV": -0.9}}, "states_at_the_fermi_level_per_eV_per_atom": 0.9, "mean_states_per_eV_per_atom_in_ranges_from_the_fermi_level": {"−1.5 to 0 eV": 1.2, "−0.3 to 0 eV": 0.94, "0 to 0.3 eV": 0.75, "0 to 1.5 eV": 1.05}, "shares_at_the_fermi_level_percent": {"Ru 4d": 44, "Rh 4d": 25, "V 3d": 20, "the rest": 11}, "states_at_the_fermi_level_per_eV_per_atom_of_its_element": {"V 3d": 0.73, "Ru 4d": 1.06, "Rh 4d": 0.6}}, "structure": {"cell": {"a": 3.773, "b": 3.777, "c": 7.543}, "sites": [["V", "2q", 0, 0, 0.2478], ["Ru", "1b", 0.5, 0, 0], ["Ru", "1d", 0.5, 0, 0.5], ["Ru", "1e", 0, 0.5, 0], ["Rh", "1g", 0, 0.5, 0.5], ["Rh", "2t", 0.5, 0.5, 0.2508]], "relaxed_in": "r²SCAN", "starting_structure": "a calculated one from the Alexandria database"}, "ground_state": {"method": "r²SCAN", "program": "our DFT code", "energy_above_hull_meV_per_atom": 47, "magnetic_order": "ferromagnetic", "kind_of_order_is_decided_in_this_method": false}, "notes_on_the_results": {"notes": ["Within 1.5 eV of the Fermi level the density of states, per eV and atom and averaged over about 0.1 eV, is highest (1.62) at the upper end of that range. Within 1.5 eV of the Fermi level it is lowest (0.56) at +0.55 eV.", "The remaining notes are on the crystal's structure and ground state.", "The magnetic order is undecided, since the lowest states are too close to rank with confidence. DFT often gives a metal weak moments that the real one lacks, so this one's may not be real."]}, "run_times": {"this_property": ["Our DFT code, r²SCAN single point with density of states, 2 runs (8 atoms, 2,601-point k-mesh for the density of states, spin-polarised): 64 s (500 k-points) and 2.0 min (1,372 k-points) on 16 vCPUs (AMD EPYC)."]}}